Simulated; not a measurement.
{"formula": "Nd2Fe2O3Se2", "space_group": "I4/mmm", "property": "altermagnetism and spin splitting", "method": {"name": "r²SCAN", "program": "our DFT code", "known_error": "Its classing of a given order agreed with a second analysis for all 137 antiferromagnets in our tests, so it is as sure as the calculated order and structure."}, "notes": ["In the calculated order, spins are opposed in half of the Fe–Fe pairs at 2.84 Å and in half at 4.02 Å. The real crystal's pattern can be another.", "The class leaves out the moments of the 4f electrons that are held in the core, and so holds only while those have no order of their own.", "The remaining notes are on the crystal's structure and ground state.", "Nd is calculated as trivalent, with its 4f electrons held in the core, so their moment and levels are left out. Its PAW file is pslibrary's, regenerated with an added f projector that was set by agreement with VASP.", "r²SCAN can choose the wrong magnetic order, or give one to a crystal that really has none.", "r²SCAN puts the magnetic metals Cr, Fe and Co too low in energy beside many of their compounds, so this crystal's energy above the hull may be too high."], "caution": "The crystal's structure or ground state is in some doubt; see the notes after the results.", "structure": {"cell": {"a": 4.021, "c": 18.731}, "sites": [["Nd", "4e", 0, 0, 0.1863], ["Fe", "4c", 0, 0.5, 0], ["O", "2a", 0, 0, 0], ["O", "4d", 0, 0.5, 0.25], ["Se", "4e", 0, 0, 0.403]], "relaxed_in": "r²SCAN", "starting_structure": "a calculated one from the Materials Project"}, "values": {"is_altermagnet_without_4f_moments": false, "largest_spin_moment_within_a_sphere_without_4f_moments_μB": 3.19, "best_other_order_less_best_altermagnet_meV_per_magnetic_atom": -38}, "ground_state": {"method": "r²SCAN", "program": "our DFT code", "energy_above_hull_meV_per_atom": 47, "magnetic_order_without_4f_moments": "antiferromagnetic"}, "notes_on_the_results": {"notes": ["It isn't an altermagnet, since a translation takes one spin's atoms to the other's, which makes the two spins' bands the same at every k-point. Of the orders that were searched, the best altermagnet lies 38 meV per Fe higher. That compares the best order of each sort on the structure and k-points of the search's rougher runs, and so leaves out what each gains by relaxing.", "The remaining notes are on the crystal's structure and ground state.", "Without a U, the gap in r²SCAN of a compound with moments on an open d shell can be several times too narrow."]}}